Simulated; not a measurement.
{"property": "capture of carriers at a defect's level", "host": "wurtzite GaN", "formula": "GaN", "space_group": "P6_3mc", "defect": "B on a site of Ga next to an interstitial Ga", "symbol": "B_Ga–Ga_i", "level": "(+1/0)", "method": "Every value is calculated by DFT, and not measured, in our plane-wave PAW DFT code. Each is under its method's name: the screened hybrid HSE06; DD-r²SCAN, which is r²SCAN with a share of 1/ε∞ = 0.184 of unscreened exact exchange; the middle-range hybrid HISS; or plain r²SCAN, whose gap is too narrow. The cell has 156 sites, on r²SCAN's lattice, with one mean-value k-point and smooth cutoffs centred on 480 eV (HSE06 and HISS) and 510 eV (DD-r²SCAN and r²SCAN). Each charge's start came from a search of many sites, shapes and spins in r²SCAN and HSE06, on an earlier build. HSE06 relaxed those starts. To find two states that a downhill path joins, one charge's structure is then given the other charge and relaxed. Each method relaxed both states at those spins, and followed each along the line through the minima, with closed shells kept unpolarised. Lower electronic states were searched for at both minima's structures, and not at the other points. The points take a looser SCF tolerance than the default, which moved a test's energy by under 0.2 meV. Where the carrier leaves its orbital on the defect, the difference of the two curves is extended as a straight line. Levels have Kumagai and Oba's correction (Phys. Rev. B 89, 195205), and count from that method's own band edges. The ions beyond the cell are added, as a second vibration that a point charge displaces, to the relaxation energies, Huang–Rhys factors, light, barriers and cross-sections. Cross-sections follow Alkauskas, Yan and Van de Walle (Phys. Rev. B 90, 075202), on each method's anharmonic curves. All take HSE06's electron–phonon coupling with the bands within 26 meV of the edge, uncorrected for the cell's charge, and a point charge's Sommerfeld factor at HSE06's harmonic mean mass. That analysis is by our own code. There is no spin–orbit coupling, dispersion term, vibrational entropy or narrowing of the gap by vibrations.", "lab_check": {"result": "This kind missed most of the marks that were set before it was compared with measurements. Only its levels passed. The figures are HSE06's, mostly for Si, Ge and GaN, and no gate oxide or silicon nitride was checked.", "levels": "Passed in HSE06 and DD-r²SCAN, and missed in the other two. 55 of 57 were found, and missed by 0.13 eV on average (10% of the gap), and by up to 0.67. DD-r²SCAN's missed by 0.13, HISS's by 0.18 and r²SCAN's by 0.28. Differences within a host missed by 0.14 eV, which is 90% of their mean size, though those over 0.2 eV had the right sign in 93% of pairs. The only three in oxides (Ga₂O₃ and ZnO) were all about 0.4 eV too shallow (34 to 71% of their depth). HSE06's gaps of GaN and AlN are 8% too narrow, and the other hybrids' 5 to 16% too wide. Oxides' gaps may be further off.", "relaxation_energies": "Missed. 20 were too large by 0.17 eV on average (53% of the measured mean), as an offset and not a factor, and the other hybrids' were larger still. In GaN about 0.07 eV of that comes from how the measured ones are defined. Changes within a host were good to 28%, and those over 0.1 eV had the right sign in 96% of pairs. Ten phonon energies were 37% too low, largely as they leave out the ions beyond the cell.", "light": "Missed. All 16 energies were too low, by 0.45 eV on average (17%; DD-r²SCAN's missed by 12% and HISS's by 11%) and by up to 1.3 in ZnO, though changes over 0.2 eV within a host all had the right sign. Ten widths in GaN were within 11% on average, but their order was unreliable.", "cross_sections": "Missed badly. 30 of 44 got a value. The 16 that release under three times their relaxation energy were off by a median factor of 10, and by up to 10⁵. The other 14 were off by a median factor of about 6,000, and by up to 10¹⁰ or more, nearly all too low, as were all 7 at attractive centres.", "barriers": "Missed. The cross-sections' own had a value for only 11, which missed by 0.02 eV on average, or as much as their size. Of the 16 classical barriers on the curves, 8 were under 0.1 eV, and the rest were 0.12 to 2.3 eV. So a high barrier or a small cross-section here doesn't show that the real capture is slow."}, "known_error": "A random sample, of 69 levels of 25 defects, was repeated in HSE06 in a cell about twice as large, at one k-point. In gaps over 2 eV the levels moved by 0.3% of the gap on average, the relaxation energies by 1.5% of their mean and the barriers by 5% of theirs. In narrower gaps those were 1.3%, 7% and 27%, the last mostly in a few cases. Cross-sections typically moved under twofold, but at worst by over 10⁵ (in Ge). By the later, fuller set of those repeats, about one in nine distances between the minima, and one in seven Huang–Rhys factors, moved by 10% or more. Searching 26 crossings in all coordinates changed their barriers by about 20% of their mean, and lowered 5 by over 0.1 eV. In a small cell, VASP's HSE06 repeated 172 sums of the two relaxation energies to 0.3% of their mean in the wider gaps, and to 0.5% in the narrower. In one more it ended in another electronic state, and was 55% higher. A barrier that rests on an extended curve is rough. Searching 61 defects again, with three times the random moves, found a lower state at 7 of their 183 stable charges (4%).", "definitions": "Q is the mass-weighted distance along the straight line from the higher charge's minimum (x = 0) to the lower's (x = 1). A charge's relaxation energy is its energy at the other's structure above its own minimum. Its phonon energy is from the cell's curvature along Q about that minimum, and its Huang–Rhys factor counts the phonons in its relaxation. A barrier on the curves is the least classical energy at which the two states meet, with the carrier at its band's edge. Tunnelling or a crossing off the line can make a real activation energy far lower, and a repulsive centre's field adds to it. Marcus's is (released − λ)²/4λ, for the mean relaxation energy λ, where the two are within twofold. A capture is inverted if it releases more than the final charge's relaxation energy. Light's energies are vertical ones, between the level and that band's edge. They're given where they lie in the gap and both charges keep the carrier on the defect, and don't show that it glows. A width is at half height, for a Gaussian. It takes one vibration along the line for all those in the cell, and so is narrower than they would give wherever soft and stiff ones both take part. A cross-section is for direct capture by many phonons alone, into one final structure, and is the coefficient over √(3kT/m), with the density-of-states mass. It leaves out capture through excited or hydrogen-like states, other vibrations, Auger capture and light, so a real one can be far larger. The carrier is taken to be in its band, though many oxides trap holes by themselves. A host's atom between the sites, with an empty site beside it, has sometimes just swung aside by about 1 Å, with its bonds whole. A small v is a vacancy.", "notes_with_values_in_HSE06_unless_they_name_another_method": ["Some of these results are doubtful; see the notes after them."], "band_gap_eV": {"HSE06": 3.21, "DD-r²SCAN": 3.69, "HISS": 4.06, "r²SCAN": 2.36}, "level_above_valence_band_eV": {"HSE06": 2.94, "DD-r²SCAN": 3.12, "HISS": 3.35, "r²SCAN": 2.27}, "distance_between_the_minima_u½Å": {"HSE06": 4.56, "DD-r²SCAN": 4.64, "HISS": 4.59, "r²SCAN": 4.71}, "longest_move_of_an_atom_Å": {"HSE06": 0.63, "DD-r²SCAN": 0.68, "HISS": 0.68, "r²SCAN": 0.67}, "part_of_each_relaxation_energy_from_ions_beyond_the_cell_eV": 0.14, "states": [{"charge": 1, "net_spin_μB": 0, "structure_in_HSE06": "One B lies 0.53 Å from a 4-fold site of N, with 1 N at 1.27 Å and 4 Ga at 1.94 to 2.46 Å. Of the host's other atoms, these have drawn apart: Ga–N from 1.95 to 3.21 Å.", "relaxation_energy_eV": {"HSE06": 1.14, "DD-r²SCAN": 1.12, "HISS": 1.26, "r²SCAN": 0.93}, "phonon_energy_meV": {"HSE06": 50, "DD-r²SCAN": 55, "HISS": 58, "r²SCAN": 51}, "Huang_Rhys_factor": {"HSE06": 22.0, "DD-r²SCAN": 19.0, "HISS": 21.0, "r²SCAN": 17.0}}, {"charge": 0, "net_spin_μB": 1, "structure_in_HSE06": "One B lies 0.39 Å from a 4-fold site of N, with 1 N at 1.32 Å and 2 Ga at 2.00 to 2.02 Å. Of the host's other atoms, these have drawn apart: Ga–N from 1.95 to 2.98 Å and Ga–N from 1.95 to 2.75 Å.", "relaxation_is_a_rough_one_from_an_extended_curve_in": "HSE06, DD-r²SCAN, HISS and r²SCAN", "relaxation_energy_eV": {"HSE06": 2.08, "DD-r²SCAN": 2.24, "HISS": 2.49, "r²SCAN": 2.06}, "phonon_energy_meV": {"HSE06": 53, "DD-r²SCAN": 57, "HISS": 60, "r²SCAN": 54}, "Huang_Rhys_factor": {"HSE06": 38.0, "DD-r²SCAN": 39.0, "HISS": 41.0, "r²SCAN": 37.0}}], "electron_capture": {"reaction": "B_Ga–Ga_i(+1) + e⁻ → B_Ga–Ga_i(0)", "centre": "attractive", "energy_released_eV": {"HSE06": 0.28, "DD-r²SCAN": 0.57, "HISS": 0.71, "r²SCAN": 0.1}, "Marcus's_barrier_eV": {"HSE06": 0.28, "HISS": 0.18}, "absorbed_light_that_frees_the_carrier_eV": {"HSE06": 1.42, "DD-r²SCAN": 1.69, "HISS": 1.97, "r²SCAN": 1.03}, "doubts_on_the_cross_section": "An attractive centre often captures much faster through its hydrogen-like states.", "direct_multiphonon_cross_section_at_300_K_cm²": {"HSE06": "under 1e-24", "DD-r²SCAN": "under 1e-24", "HISS": "under 1e-24", "r²SCAN": "under 1e-24"}, "in_HSE06": {"coupling_eV_per_u½Å": 0.0074, "coupling_taken_at": "B_Ga–Ga_i(0)", "Sommerfeld_factor_at_300_K": 7.4}}, "hole_capture": {"reaction": "B_Ga–Ga_i(0) + h⁺ → B_Ga–Ga_i(+1)", "centre": "neutral", "energy_released_eV": {"HSE06": 2.94, "DD-r²SCAN": 3.12, "HISS": 3.35, "r²SCAN": 2.27}, "barrier_on_the_curves_eV": {"HSE06": "over 2.5", "DD-r²SCAN": "over 2.5", "HISS": "over 2.5"}, "Marcus's_barrier_eV": {"HSE06": 0.27, "HISS": 0.29}, "emitted_light_eV": {"HSE06": 1.8, "DD-r²SCAN": 2.0, "HISS": 2.09, "r²SCAN": 1.34}, "its_width_at_0_K_eV": {"HSE06": 0.38, "DD-r²SCAN": 0.38, "HISS": 0.4, "r²SCAN": 0.35}, "direct_multiphonon_cross_section_at_300_K_cm²": {"HSE06": "under 1e-24", "DD-r²SCAN": "under 1e-24", "HISS": "under 1e-24", "r²SCAN": 9.1e-24}, "in_HSE06": {"coupling_eV_per_u½Å": 0.027, "coupling_taken_at": "B_Ga–Ga_i(0)", "Sommerfeld_factor_at_300_K": 1.0}}, "agreement_between_methods": {"the_level_lies": {"in the gap's upper half": "HSE06, DD-r²SCAN, HISS and r²SCAN"}, "the_lower_barrier_on_the_curves_is": {"the electron's": "HSE06, DD-r²SCAN, HISS and r²SCAN"}, "the_electron's_capture_is": {"not inverted": "HSE06, DD-r²SCAN, HISS and r²SCAN"}, "the_hole's_capture_is": {"inverted": "HSE06, DD-r²SCAN, HISS and r²SCAN"}, "range_of_λ_among_the_hybrids_as_percent_of_its_mean": 15}, "atoms_in_HSE06": {"orbital_that_takes_the_carrier": "By Löwdin's projections at x = 0.5 and one k-point, which can make like atoms differ, it has 24% on B1 (mostly p), 20% on N1 (mostly p), 13% on Ga3 (mostly p) and 6% on Ga1 (mostly p), and 6% on the half of the atoms that is furthest from the defect.", "bonds_and_near_distances_that_change_most_Å_from_+1_to_0": ["Ga3–N1 2.067 → 2.745", "Ga3–B1 2.464 → 2.016", "N1–Ga2 2.068 → 1.882", "N1–Ga4 2.068 → 1.883", "B1–Ga2 2.462 → 2.535", "Ga4–B1 2.464 → 2.536"], "columns": "atom | place at x = 0, in Å from the defect's middle | move to x = 1, in Å | moments at x = 0 and 1, in μB | Bader charges likewise", "nearest_atoms": ["B1 | 0.00 0.00 0.00 | 0.27 -0.16 0.29 | 0.00 0.17 | 0.92 0.54", "N1 | 0.00 0.00 1.27 | -0.55 0.32 -0.06 | 0.00 0.29 | -2.09 -1.94", "Ga1 | 0.00 0.00 -1.94 | 0.05 -0.03 0.25 | 0.00 0.11 | 1.55 1.43", "Ga2 | -1.79 -1.03 1.34 | -0.09 0.03 -0.01 | 0.00 0.01 | 1.68 1.70", "Ga3 | 1.79 -1.03 1.34 | 0.04 -0.02 -0.14 | 0.00 0.14 | 1.68 1.42", "Ga4 | 0.00 2.07 1.34 | -0.07 0.07 -0.02 | 0.00 0.01 | 1.68 1.70"]}, "curves_in_HSE06": {"columns": "x | Q in u½Å | the cell's energy in eV above its own minimum, of B_Ga–Ga_i(+1) | of B_Ga–Ga_i(0). Brackets mark a point that the curve leaves out, as one charge's electrons are changing their state there or before it, and a dash one that wasn't obtained.", "points": ["-0.53 | -2.43 | 2.614 | –", "-0.40 | -1.83 | 1.412 | –", "-0.27 | -1.25 | 0.616 | (1.315)", "-0.18 | -0.82 | 0.246 | (0.999)", "0.00 | 0.00 | 0.000 | (0.773)", "0.17 | 0.76 | 0.141 | (0.916)", "0.33 | 1.52 | 0.404 | (1.163)", "0.50 | 2.28 | 0.590 | 1.078", "0.67 | 3.04 | 0.654 | 0.624", "0.83 | 3.80 | 0.723 | 0.186", "1.00 | 4.56 | 0.997 | 0.000", "1.15 | 5.24 | 1.539 | 0.175", "1.28 | 5.82 | 2.243 | 0.602", "1.42 | 6.48 | 3.312 | 1.387", "1.58 | 7.20 | 4.770 | 2.574"]}, "host_crystal": {"primitive_cell_Å": ["3.1839 0.0000 0.0000", "-1.5920 2.7574 0.0000", "0.0000 0.0000 5.1846"], "supercell_matrix": [[3, -1, 1], [-2, -3, 2], [1, -2, -2]], "nearest_image_Å": 12.6, "means_over_directions_in_r²SCAN": {"optical_permittivity": 5.43, "static_permittivity": 9.95, "mean_longitudinal_optical_phonon_meV": 91}, "masses_of_one_band_and_valley_in_HSE06": {"electron": {"density_of_states": 0.2, "harmonic_mean": 0.2}, "hole": {"density_of_states": 1.4, "harmonic_mean": 0.51}}}, "notes_on_the_results": {"notes_with_values_in_HSE06_unless_they_name_another_method": ["This B_Ga–Ga_i(+1) lies 0.12 eV above the lowest that was found at that charge, and so is metastable. The level between the two charges' lowest states is at 3.05 eV from the valence band's edge.", "In HSE06, DD-r²SCAN and HISS the bound on the hole's barrier holds only on this straight line. Two parabolas with the mean relaxation energy would cross at under half that height, so a bent path may be far lower.", "In HSE06, DD-r²SCAN, HISS and r²SCAN an atom moves by over 0.6 Å, so one straight vibration describes the change only roughly."]}, "run_times": ["HSE06 relaxation and search for lower electronic states in our DFT code, 4 runs (157 atoms): 23 to 29 s each on one H100.", "HSE06 in our DFT code: both charges' relaxations, the points of both curves, and the searches for lower electronic states (157 atoms): 170 s on one H100.", "HSE06 relaxation of the perfect supercell, and band edges in the primitive cell, in our DFT code (156 atoms): 19 s on one H200.", "HSE06 electron–phonon couplings with the band edges in our DFT code (157 atoms): 84 s on one H100.", "DD-r²SCAN in our DFT code: both charges' relaxations, the points of both curves, and the searches for lower electronic states (157 atoms): 214 s on one H100.", "DD-r²SCAN relaxation of the perfect supercell, and band edges in the primitive cell, in our DFT code (156 atoms): 17 s on one H200.", "HISS in our DFT code: both charges' relaxations, the points of both curves, and the searches for lower electronic states (157 atoms): 266 s on one H100.", "HISS relaxation of the perfect supercell, and band edges in the primitive cell, in our DFT code (156 atoms): 28 s on one H200.", "r²SCAN in our DFT code: both charges' relaxations, the points of both curves, and the searches for lower electronic states (157 atoms): 1,006 s on 32 vCPUs (AMD EPYC 9755).", "r²SCAN relaxation of the perfect supercell, and band edges in the primitive cell, in our DFT code (156 atoms): 12 s on one H200."]}